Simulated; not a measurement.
{"formula": "AgSnSbS4", "space_group": "Imma", "property": "Seebeck coefficient against doping and temperature", "of": {"carriers": "holes"}, "method": {"name": "Boltzmann equation at a constant relaxation time, on r²SCAN's bands with spin–orbit coupling", "program": "The DFT code and BoltzTraP2 26.3.1", "known_error": "In our tests on six undoped semimetals at 300 K, it had the wrong sign in four, and missed the measured coefficients by 9 to 177 μV/K. In later tests with the DFT code on ScAs and WSi₂, whose bands overlap by over 1 eV, it had the right signs, and missed their small coefficients by up to 7 μV/K. In our tests on 18 doped crystals with gaps under 1 eV in r²SCAN, it missed 76 measured coefficients by 24 μV/K in the median, and nine in ten by under 100."}, "notes": ["BoltzTraP2 interpolated the bands from 349 k-points that symmetry leaves distinct, and misses further points near the edges by about 1 meV.", "The undoped values hang on the gap, and the coefficient above all on the assumption that electrons and holes have the same relaxation time.", "Each mass is that of one parabolic band with as many holes and the same conductivity or Seebeck coefficient. Those are of the holes alone, and count the undoped crystal's own among them.", "The values without an axis are for grains of all orientations side by side.", "While one sign of carrier conducts, the coefficient depends on how the relaxation time changes with energy, and not on its length. The second set of values has scattering in proportion to the density of states, which in doped crystals missed measurements by more, nearly always falling short, and sometimes had the wrong sign.", "Doping only moves the Fermi level in the static crystal's bands, which is crude at 10²¹ per cm³. Phonon drag and polarons are left out, and whether the crystal can be so doped or so heated isn't calculated.", "The remaining notes are on the crystal's structure and ground state.", "r²SCAN puts Cu's and Ag's filled d levels too high, so such a compound's gap is typically 0.6 to 1.1 eV too narrow, and can close."], "caution": "Some of these results are doubtful; see the notes after them.", "values": {"net_doping_per_cm3": [1e+18, 1e+19, 1e+20, 1e+21], "seebeck_coefficient_microvolt_per_K": {"300 K": [-46, 46, 230, 94], "600 K": [-59, -44, 110, 146], "900 K": [-64, -59, 5, 156]}, "seebeck_coefficient_with_scattering_by_density_of_states_microvolt_per_K": {"300 K": [-142, -162, -54, 56], "600 K": [-97, -101, -126, 50], "900 K": [-92, -94, -104, -24]}, "seebeck_coefficient_by_axis_microvolt_per_K": {"a": {"300 K": [-124, -71, 240, 127], "600 K": [-100, -90, 56, 176], "900 K": [-94, -89, -32, 174]}, "b": {"300 K": [-78, 1, 246, 97], "600 K": [-61, -47, 99, 145], "900 K": [-59, -54, 6, 151]}, "c": {"300 K": [52, 154, 219, 77], "600 K": [-23, -4, 150, 133], "900 K": [-45, -39, 32, 149]}}, "conductivity_over_relaxation_time_1e18_per_ohm_m_s": {"300 K": [0.81, 0.74, 2.1, 18], "600 K": [3.6, 3.5, 3.5, 17], "900 K": [7.7, 7.6, 7.0, 17]}, "conductivity_over_relaxation_time_by_axis_1e18_per_ohm_m_s": {"a": {"300 K": [0.66, 0.52, 0.88, 10], "600 K": [3.0, 2.9, 2.4, 11], "900 K": [6.7, 6.6, 5.7, 12]}, "b": {"300 K": [0.95, 0.81, 2.0, 20], "600 K": [4.0, 3.9, 3.7, 18], "900 K": [8.2, 8.0, 7.4, 18]}, "c": {"300 K": [0.83, 0.89, 3.6, 25], "600 K": [3.7, 3.6, 4.3, 22], "900 K": [8.2, 8.1, 7.8, 21]}}, "undoped_seebeck_coefficient_microvolt_per_K": {"300 K": -56, "600 K": -61, "900 K": -65}, "undoped_seebeck_coefficient_with_scattering_by_density_of_states_microvolt_per_K": {"300 K": -139, "600 K": -97, "900 K": -92}, "undoped_seebeck_coefficient_by_axis_microvolt_per_K": {"a": {"300 K": -128, "600 K": -102, "900 K": -94}, "b": {"300 K": -85, "600 K": -62, "900 K": -59}, "c": {"300 K": 38, "600 K": -26, "900 K": -46}}, "undoped_conductivity_over_relaxation_time_1e18_per_ohm_m_s": {"300 K": 0.83, "600 K": 3.6, "900 K": 7.7}, "undoped_conductivity_over_relaxation_time_by_axis_1e18_per_ohm_m_s": {"a": {"300 K": 0.68, "600 K": 3.0, "900 K": 6.8}, "b": {"300 K": 0.98, "600 K": 4.0, "900 K": 8.2}, "c": {"300 K": 0.83, "600 K": 3.7, "900 K": 8.2}}, "undoped_carriers_of_each_sign_per_cm3": {"300 K": 8.5e+18, "600 K": 4.1e+19, "900 K": 9.9e+19}, "fermi_level_below_the_valence_band_top_eV": {"300 K": [-0.08, -0.06, -0.01, 0.1], "600 K": [-0.12, -0.12, -0.07, 0.07], "900 K": [-0.17, -0.16, -0.12, 0.04]}, "conductivity_mass_in_electron_masses": {"300 K": [1.4, 1.4, 1.4, 1.5], "600 K": [1.5, 1.5, 1.5, 1.7], "900 K": [1.7, 1.7, 1.7, 1.8]}, "seebeck_mass_in_electron_masses": {"300 K": [3.2, 3.2, 3.2, 3.3], "600 K": [3.1, 3.1, 3.1, 3.1], "900 K": [2.8, 2.8, 2.8, 2.7]}, "highest_power_factor_over_relaxation_time_1e10_W_per_m_K2_s": {"300 K": 17, "600 K": 37, "900 K": 41}, "doping_at_that_power_factor_per_cm3": {"300 K": 5e+20, "600 K": 1e+21, "900 K": 1e+21}, "seebeck_coefficient_at_that_power_factor_microvolt_per_K": {"300 K": 132, "600 K": 146, "900 K": 156}, "gap_of_these_bands_eV": 0.05}, "structure": {"cell": {"a": 7.741, "b": 7.839, "c": 11.047}, "sites": [["Ag", "4e", 0, 0.25, 0.6237], ["Sn", "4c", 0.25, 0.25, 0.25], ["Sb", "4a", 0, 0, 0], ["S", "8h", 0, 0.0237, 0.2504], ["S", "8i", 0.2458, 0.25, 0.0198]], "relaxed_in": "r²SCAN", "starting_structure": "a calculated one from the Alexandria database"}, "ground_state": {"method": "r²SCAN", "program": "dft", "energy_above_hull_meV_per_atom": 45, "magnetic_order": "none"}, "notes_on_the_results": {"notes": ["The undoped crystal's own electrons and holes change the coefficient by 10 μV/K or more up to 10²⁰ per cm³ at 300 K, up to 10²⁰ at 600 K and up to 10²¹ at 900 K, and the second set's often at heavier doping and lower temperature too. Those values, of which some even have their sign reversed, hang on the gap, and on giving electrons and holes the same relaxation time. r²SCAN usually makes a gap too narrow. HSE06 gives these bands a gap of 0.43 eV.", "The bands have a gap of 0.05 eV, against a gap of 0.06 eV without spin–orbit coupling. A narrow gap or an overlap can change much with the method, and these results with it.", "Within 0.3 eV of their top, the valence bands have maxima at the zone-boundary point k = (0, 0, 1) (one valley) and at the zone-boundary point k = (0, 0, 1) (one valley, 0.11 eV lower). Here k is in the reciprocal axes of the conventional cell. Valleys with a barrier of under 15 meV between them count as one.", "The highest power factor is sought among the dopings of 10¹⁷ to 10²¹ per cm³ that give the coefficient the carriers' own sign, and leave the Fermi level within 0.5 eV of the gap. At 600 and 900 K it is still rising at one of those limits."]}, "run_times": {"this_property": ["r²SCAN+SOC single point with band energies, 3 runs (14 atoms, 180 k-points): from 27 s (bands at 27 k-points) to 97 s (bands at 201 k-points) on 16 vCPUs (AMD EPYC), summing to 3.5 min.", "BoltzTraP2, band interpolation and Boltzmann transport (14 atoms, 6 bands, 349 irreducible k-points): 4 s on 4 vCPUs (AMD EPYC).", "BoltzTraP2, band interpolation and search for valleys (14 atoms, 6 bands, 349 irreducible k-points): 3 s on 4 vCPUs (AMD EPYC).", "Together these used 56 vCPU-minutes."]}}